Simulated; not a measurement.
{"formula": "Ca2Ni3IrSi4", "space_group": "P-4m2", "property": "optical response and colour of a metal", "method": {"name": "r²SCAN", "program": "dft", "known_error": "In our tests on 21 metals, its reflectance near 633 nm missed the measured one by 4 percentage points in the median, but by 19 to 28 in copper, TiN and AuAl₂, and in an earlier test by 38 in VN."}, "notes": ["The spectrum is that of independent particles, without local fields or spin–orbit coupling. The free electrons' damping isn't calculated, but taken as 0.1 eV. The transitions between bands are smeared by 0.1 eV, and their lifetimes, which would smooth peaks and dips, are left out.", "A reflectance is a flat surface's at normal incidence, and the colour is that of its mirror reflection in daylight. They and ε are means over polarisations. The film is free-standing and has that mean ε, and the sunlight is AM1.5G. The sphere is far smaller than the wavelength, and a value for a range is a mean over photon energy.", "The lowest plasmon is taken as the first energy at which ε₁ rises through zero with an ε₂ under 2, or under 5 if that zero is sharp. The strongest peak of energy loss can lie far higher. Over 8 eV ε₁ often grazes zero, so the plasmon can be many eV wide, and another zero could have counted. Its energy hasn't been tested against measurement."], "structure": {"cell": {"a": 3.925, "c": 9.883}, "sites": [["Ca", "2g", 0, 0.5, 0.2589], ["Ni", "1a", 0, 0, 0], ["Ni", "2g", 0, 0.5, 0.626], ["Ir", "1b", 0.5, 0.5, 0], ["Si", "1c", 0.5, 0.5, 0.5], ["Si", "1d", 0, 0, 0.5], ["Si", "2g", 0, 0.5, 0.8646]], "relaxed_in": "r²SCAN", "starting_structure": "a calculated one from the Alexandria database"}, "values": {"unscreened_plasma_energy_of_free_electrons_eV": 4.35, "least_unscreened_plasma_energy_over_polarisations_eV": 2.48, "polarisation_of_plasmon_and_onset": "across c", "lowest_plasmon_eV": 17.45, "interband_onset_eV": null, "reflectance_percent": {"450 nm": 45, "550 nm": 55, "633 nm": 59, "650 nm": 60}, "permittivity_at_633_nm": {"ε1": -5.3, "ε2": 16}, "interband_ε2": {"0.5 eV": 60, "0.75 eV": 50, "1 eV": 47, "1.25 eV": 28, "1.5 eV": 18, "2 eV": 15, "3 eV": 10, "5 eV": 6.5}, "plasmonic_quality_−ε1/ε2_at_633_nm": 0.34, "colour_CIELAB": {"L*": 79, "a*": -1, "b*": 9, "C*": 9}, "sunlight_absorbed_by_an_opaque_piece_percent": 39, "daylight_through_a_10_nm_film_percent": 31, "width_of_hyperbolic_range_eV": 0.0, "absorption_of_a_small_sphere_in_water_um2_per_um3": {"400 to 700 nm": 23, "700 to 1350 nm": 5.6}, "mean_interband_ε2_from_800_to_2500_nm": 40}, "ground_state": {"method": "r²SCAN", "program": "dft", "energy_above_hull_meV_per_atom": 10, "magnetic_order": "none"}, "notes_on_the_results": {"notes": ["The free electrons' plasma energy is 4.35 eV (5.0 across c and 2.5 along c). The plasmon is given for light polarised across c, where the crystal conducts best. That polarisation's ε₁ first rises through zero at 4.38 eV, but with an ε₂ of 6.0 that is too damped to count as a plasmon. The lowest zero that is sharp, or has little loss, is the plasmon at 17.45 eV.", "For light polarised across c, the ε₂ of the transitions between bands is already over 1 at 0.3 eV, the lowest energy that is looked at, so no onset is given. A clear window, in which it stays under 1 just above the plasmon, is looked for only where the plasmon lies under 5 eV.", "At 633 nm, depending on the polarisation, it reflects 56% across c and 65% along c, a contrast of 8 points by the unrounded values.", "The absorption of a small sphere of it in water has no strong, clear peak between 0.5 and 5 eV, but rises to 51 μm² per μm³ by 5 eV. The sphere's plasmon needs ε₁ near −3.5 and a small ε₂.", "From 3.27 eV to 4.37 eV, ε₁ is negative for one polarisation and positive for another, and that is the widest of several such stretches. But to count as hyperbolic it has to be larger in size than ε₂ in both, and no such range is 0.05 eV wide. Within that stretch it comes nearest at 3.42 eV, where ε is −1.7 + 8.2i across c and 1.1 + 5.2i along c."]}, "run_times": {"this_property": ["r²SCAN single point with independent-particle optics (10 atoms, 384 k-points, 77 empty bands, k·p interpolation between the k-points): 40 min on 4 vCPUs (AMD EPYC)."]}}